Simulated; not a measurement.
{"formula": "SrAuSn3", "space_group": "Cmmm", "property": "Mössbauer parameters", "of": {"nucleus": "197Au"}, "method": {"name": "r²SCAN", "program": "dft", "known_error": "Those of linear gold(I) were 11 to 38% too small, and those of square-planar gold(III) up to 1.9 mm/s off, most of all where the measured one is near zero."}, "notes": ["Spin–orbit coupling is left out, which can move the gradients at and beside Au and Sn. In our tests it moved some heavy elements' by next to nothing, and Bi's in Bi₂Se₃ by over half.", "The line was fitted to shifts from −1.47 to +2.45 mm/s, so one outside that range may be further off.", "The remaining notes are on the crystal's structure and ground state.", "r²SCAN puts grey tin, the reference for Sn, about 0.1 eV per atom too far below white tin, the metal (against the real difference in Mehl et al., arXiv:2010.07168). So a metal's formation energy can be about 0.1 eV too high for each Sn atom, as our fit to measured intermetallics also finds, with a wide scatter. That changes its energy above the hull only where elemental Sn is a competing phase."], "structure": {"cell": {"a": 4.706, "b": 25.361, "c": 4.723}, "sites": [["Sr", "4i", 0, 0.1679, 0], ["Au", "4j", 0, 0.3851, 0.5], ["Sn", "4i", 0, 0.4433, 0], ["Sn", "4j", 0, 0.0567, 0.5], ["Sn", "4j", 0, 0.2805, 0.5]], "relaxed_in": "r²SCAN", "starting_structure": "a calculated one from the Alexandria database"}, "values": {"sites": {"Au": {"isomer_shift_mm_per_s": null, "quadrupole_splitting_mm_per_s": -0.86, "Vzz_1e21_V_per_m2": -8.07, "asymmetry": 0.22, "Vzz_axis": "along b (towards a neighbouring Sn)"}}}, "ground_state": {"method": "r²SCAN", "program": "dft", "energy_above_hull_meV_per_atom": 49, "magnetic_order": "none"}, "notes_on_the_results": {"notes": ["The parameters are for atoms at rest. Velocities are for the γ ray of 77.3 keV. The splitting has the sign of eQVzz, for the ground level's tabulated quadrupole moment Q of +547 mb (Stone, IAEA, INDC(NDS)-0833, 2021).", "At Au the isomer shift comes out as +2.92 mm/s.", "By Löwdin's projections in the DFT code, Au's d orbitals hold 9.62 electrons, and dxy + dx²−y² − (dxz + dyz)/2 − dz² is −0.01, with z along the axis of Vzz. These counts move charge from anions to cations, so they compare only between sites with like neighbours, and to about 0.03 electron. A positive imbalance makes Vzz more positive, but uneven p orbitals, which aren't counted, often outweigh it.", "The isomer shift is against a source in Pt, from the density at the nucleus by a straight line that is fitted to the measured shifts of 12 sites. It misses those by nearly a fifth of their range, so the shift isn't given as a value."]}, "run_times": {"this_property": ["r²SCAN single point with electric field gradients (10 atoms, 1,440 k-points): 2.7 min on 4 vCPUs (Intel Xeon).", "r²SCAN single point with electric field gradients on a coarser k-mesh as a check (10 atoms, 720 k-points): 3.1 min on 4 vCPUs (Intel Xeon).", "r²SCAN single point (10 atoms, 432 k-points): 16 s on 16 vCPUs (AMD EPYC).", "Together these used 28 vCPU-minutes."]}}